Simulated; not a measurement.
{"formula": "CaCoNpO6", "space_group": "P-31c", "property": "refractive index and optical absorption", "method": {"name": "r²SCAN with spin–orbit coupling, by independent particles, with the shift that would give HSE06's gap without the coupling, and without excitons, local fields or phonons", "program": "dft", "known_error": "In our test on pyrite, in which so large a shift was set by d levels, this method put the edge of absorption over 1 eV too high."}, "notes": ["Each transition is smeared by 0.1 eV, which limits how well an onset is placed.", "The remaining notes are on the crystal's structure and ground state.", "In a compound of low-spin Fe, Co or Ni without moments, the gap in r²SCAN+U can be too wide as well as too narrow.", "With spin–orbit coupling a gap in r²SCAN+U is usually too narrow, so it needn't be nearer the real one than the gap without."], "caution": "Some of these results are doubtful; see the notes after them.", "values": {"refractive_index_at_long_wavelengths": 2.24, "electronic_permittivity": 5.01, "refractive_index_at_589_nm": 2.38, "refractive_index_at_589_nm_by_polarisation": {"across c": 2.49, "along c": 2.14}, "birefringence_at_long_wavelengths": 0.292, "birefringence_at_589_nm": 0.358, "abbe_number": null, "onset_of_direct_absorption_at_1_per_μm_eV": 2.52, "onset_above_band_gap_eV": 0.13, "onset_of_direct_absorption_at_10_per_μm_eV": 2.95, "direct_absorption_at_589_nm_per_μm": 0, "efficiency_of_an_ideal_solar_cell_0.5_μm_thick_by_direct_absorption_percent": 11.8}, "structure": {"cell": {"a": 5.131, "c": 10.154}, "sites": [["Ca", "2b", 0, 0, 0], ["Co", "2c", "1/3", "2/3", 0.25], ["Np", "2d", "2/3", "1/3", 0.25], ["O", "12i", 0.0151, 0.3684, 0.1445]], "relaxed_in": "r²SCAN+U (U = 2.3 eV on Co)", "starting_structure": "a calculated one from the Alexandria database"}, "ground_state": {"method": "r²SCAN+U", "program": "dft", "energy_above_hull_meV_per_atom": 83, "magnetic_order": "none"}, "notes_on_the_results": {"notes": ["The shift to HSE06's gap, of 2.11 eV, is probably set by d or f levels. It would then be false for the other transitions, and this spectrum far from the real one.", "Every transition is moved up by 2.11 eV, which without the coupling would make the least direct gap 2.54 eV, as in HSE06. The coupling narrows r²SCAN's least direct gap by 0.16 eV, to 0.27 eV, which the shift makes 2.38 eV. It narrows r²SCAN's band gap by 0.16 eV, and the same change turns the 2.54 eV in HSE06 into 2.38 eV.", "The polarisations' onsets lie close together: their spread, from where one reaches 1 per μm to where all do, is 0.02 eV.", "Up to 9 eV, the mean ε₂, smoothed by 0.1 eV, has 5 peaks, of which the lowest in energy and the most prominent are 1.6 at 2.9 eV, 3.3 at 4.0 eV, 6.7 at 5.8 eV and 6.3 at 7.8 eV.", "The mean index rises by 0.2342 from 656 to 486 nm, for an Abbe number of 5.9, which doesn't count, since the crystal absorbs at or near those wavelengths.", "Sunlight (AM1.5G) offers 7.7 mA/cm² above the band gap of 2.38 eV, of which a film 500 nm thick on a mirror, with no reflection at its front, absorbs 6.2. With only the radiative loss of a perfect absorber with that gap, a film's efficiency would be 11.8%. That is as uncertain as the absorption near the edge.", "Without the coupling, by the same functional and shift, absorption would reach 1 per μm at 2.77 eV, which is 0.23 eV above its band gap of 2.54 eV; the spread between polarisations would be 0.10 eV; the index at 589 nm would be 2.34; a film's efficiency would be 7.2%.", "With an empty 5f shell, the real absorption can begin far under HSE06's gap. UO₃'s begins about 1 eV under it (Wei et al., Chem. Sci. 16, 6744, 2025), and uranyl salts absorb from 2.5 eV (Skrodzki et al., Sci. Rep. 8, 11629, 2018), though our HSE06 gives UO₂F₂ a gap of 5.0 eV. The shift exceeds the unshifted direct gap with the coupling, so the strength of the absorption near the edge is uncertain. r²SCAN misplaces the f levels of Np, so the transitions from or to them are unreliable.", "If this gap lies between the filled and the empty d levels of Co, HSE06 may overstate it, since in pyrite it sets such levels over 1 eV farther apart than GW does (Zhang and Jiang, 2021, Front. Chem. 9, 747972). The onsets would then be too high, and the index too low.", "HSE06's own gap with the coupling is 2.21 eV, where this spectrum takes 2.38."]}, "run_times": {"this_property": ["r²SCAN single point, 2 runs (18 atoms): 14 s (48 k-points) and 30 s (256 k-points) on 4 vCPUs (AMD EPYC).", "r²SCAN single point with band energies (18 atoms, 108 k-points, bands at 72 k-points): 8 s on 16 vCPUs (AMD EPYC).", "r²SCAN single point with band energies (18 atoms, 108 k-points, bands at 3 k-points): 17 s on 4 vCPUs (AMD EPYC).", "HSE06 single point with band energies (18 atoms, 75 k-points, bands at 3 k-points): 1.9 min on 16 vCPUs (AMD EPYC).", "r²SCAN+SOC single point with band energies (18 atoms, 75 k-points, with a search for the band edges over many further k-points): 88 s on 16 vCPUs (AMD EPYC).", "r²SCAN+SOC ground state and band symmetries (18 atoms, 144 k-points): 73 s on 16 vCPUs (AMD EPYC).", "r²SCAN+SOC single point with independent-particle optics (18 atoms, 196 k-points, 5,292-point k-mesh for the optics, 192 empty bands): 69 min on 32 vCPUs (Intel Xeon).", "r²SCAN single point with independent-particle optics (18 atoms, 196 k-points, 5,292-point k-mesh for the optics, 96 empty bands): 5.8 min on 16 vCPUs (Intel Xeon).", "r²SCAN single point with independent-particle optics (18 atoms, 196 k-points, 96 empty bands, k·p interpolation between the k-points): 13 min on 4 vCPUs (AMD EPYC).", "Together these used 40 vCPU-hours."]}}